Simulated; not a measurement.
{"formula": "La3MgO", "space_group": "Cmmm", "property": "optical response and colour of a metal", "method": {"name": "r²SCAN+rVV10", "program": "dft", "known_error": "In our tests on 21 metals, its reflectance near 633 nm missed the measured one by 4 percentage points in the median, but by 19 to 28 in copper, TiN and AuAl₂, and in an earlier test by 38 in VN."}, "notes": ["The spectrum is that of independent particles, without local fields or spin–orbit coupling. The free electrons' damping isn't calculated, but taken as 0.1 eV. The transitions between bands are smeared by 0.1 eV, and their lifetimes, which would smooth peaks and dips, are left out.", "A reflectance is a flat surface's at normal incidence, and the colour is that of its mirror reflection in daylight. They and ε are means over polarisations. The film is free-standing and has that mean ε, and the sunlight is AM1.5G. The sphere is far smaller than the wavelength, and a value for a range is a mean over photon energy.", "r²SCAN+rVV10 misplaces the f levels of La, so the transitions from or to them are unreliable.", "The lowest plasmon is taken as the first energy at which ε₁ rises through zero with an ε₂ under 2, or under 5 if that zero is sharp. The strongest peak of energy loss can lie far higher."], "structure": {"cell": {"a": 7.272, "b": 14.536, "c": 5.1}, "sites": [["La", "4e", 0.25, 0.25, 0], ["La", "4g", 0.2409, 0, 0], ["La", "4j", 0, 0.128, 0.5], ["Mg", "4j", 0, 0.3794, 0.5], ["O", "4i", 0, 0.1306, 0]], "relaxed_in": "r²SCAN+rVV10", "starting_structure": "a calculated one from the Alexandria database"}, "values": {"unscreened_plasma_energy_of_free_electrons_eV": 2.96, "least_unscreened_plasma_energy_over_polarisations_eV": 2.65, "polarisation_of_plasmon_and_onset": "along c", "lowest_plasmon_eV": 7.97, "interband_onset_eV": null, "reflectance_percent": {"450 nm": 59, "550 nm": 66, "633 nm": 64, "650 nm": 64}, "permittivity_at_633_nm": {"ε1": -9.4, "ε2": 16}, "interband_ε2": {"0.5 eV": 68, "0.75 eV": 49, "1 eV": 37, "1.25 eV": 31, "1.5 eV": 26, "2 eV": 16, "3 eV": 5.5, "5 eV": 3.9}, "plasmonic_quality_−ε1/ε2_at_633_nm": 0.58, "colour_CIELAB": {"L*": 84, "a*": -2, "b*": 5, "C*": 5}, "sunlight_absorbed_by_an_opaque_piece_percent": 36, "daylight_through_a_10_nm_film_percent": 31, "width_of_hyperbolic_range_eV": 0.0, "absorption_of_a_small_sphere_in_water_um2_per_um3": {"400 to 700 nm": 28, "700 to 1350 nm": 4.9}, "mean_interband_ε2_from_800_to_2500_nm": 40}, "ground_state": {"method": "r²SCAN+rVV10", "program": "dft", "energy_above_hull_meV_per_atom": 52, "magnetic_order": "none"}, "notes_on_the_results": {"notes": ["The free electrons' plasma energy is 2.96 eV (2.7 along a, 3.1 along b and 3.1 along c). The plasmon is given for light polarised along c, where the crystal conducts best. With the transitions between bands, the lowest plasmon lies at 7.97 eV, where that polarisation's ε₁ rises through zero and ε₂, with the free electrons' part, is 1.4. By axis, the lowest plasmons are: none under 8 eV (a zero at 0.53 eV is too damped) along a, none under 8 eV along b and 7.97 eV along c.", "For light polarised along c, the ε₂ of the transitions between bands is already over 1 at 0.3 eV, the lowest energy that is looked at, so no onset is given. A clear window, in which it stays under 1 just above the plasmon, is looked for only where the plasmon lies under 5 eV.", "At 633 nm, depending on the polarisation, it reflects 66% along a, 62% along b and 65% along c, a contrast of 4 points.", "The absorption of a small sphere of it in water has no strong, clear peak between 0.5 and 5 eV, but rises to 104 μm² per μm³ by 5 eV. The sphere's plasmon needs ε₁ near −3.5 and a small ε₂.", "From 0.54 eV to 0.76 eV, ε₁ is negative for one polarisation and positive for another. But to count as hyperbolic it has to be larger in size than ε₂ in both, and no such range is 0.05 eV wide. Within that stretch it comes nearest at 0.68 eV, where ε is 1.9 + 57i along a, −23 + 55i along b and −18 + 55i along c.", "The remaining notes are on the crystal's structure and ground state.", "The crystal lies 52 meV per atom above another structure of this formula, one from Alexandria in space group Pm-3m."]}, "run_times": {"this_property": ["r²SCAN+rVV10 single point with independent-particle optics (10 atoms, 240 k-points, 146 empty bands): 82 min on 4 vCPUs (AMD EPYC)."]}}